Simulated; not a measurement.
{"step": "Ti(NH3)Br2* → Ti(NH3)Br* + Br*", "face": "TiN(100)", "about": "Part of a network of reactions for the thermal atomic layer deposition of TiN on itself. The slab was cut from the crystal at rev-vdW-DF2's lattice (a = 4.230 Å), and is 6.4 Å thick, with its lowest 50% of atoms held and N and Ti outermost. In rev-vdW-DF2 it had the lowest surface energy of 6 endings with the film's own formula, of 6 low-index faces that aren't polar, each in its smallest cell. In rev-vdW-DF2's tests of this slab with Cl, CO and an adatom, a finer k-mesh than the energies' moved an energy of adsorption by up to 0.03 eV (1.4%), a wider cell (where the site was the same) by 0.010 eV (0.5%), and more held layers by 0.12 eV (6.2%), where the percentages are of those energies' mean size. Its low work function can bring the program's warning of density in the vacuum, but 7.5 Å more vacuum moved the energies of NH₃, NH₂ and Br by under 0.001 eV (0.1% of their binding). Vibrations are taken on a rigid slab, so by the reduced mass the stretch of a bond to one of its N, other than H's, can be a quarter or more too low.", "method": "Plane-wave PAW DFT in our DFT code. rev-vdW-DF2 made the structures and vibrations, from starts that learned potentials proposed, and r²SCAN+rVV10, optB88-vdW and RPBE are single points on those structures. optB88-vdW is close kin to rev-vdW-DF2, so their agreement shows little, and RPBE has no dispersion, so it binds large fragments too weakly. A star marks what is adsorbed. Each fragment is alone in its cell on a clean face, where a film that grows is crowded and rough. Energies are electronic, with no zero-point energy unless they say so. The slab is Ti48N48, with its lowest 48 atoms held, in a cell of 1.07 nm² by 25 Å, with a dipole correction. Its k-mesh is 2×2 shifted for structures and 3×3 for energies, which are extrapolated from a Gaussian smearing of 0.2 eV. Each energy had a search for lower electronic states. rev-vdW-DF2's also tested for a magnet, and the other methods have spin only where it found one. Wavenumbers are with the slab held still, so by the reduced mass the stretch of a bond to one of its atoms is too low, by up to about half where that atom is much the lighter. Reactants and products are each at their lowest found, and apart, from runs that aren't among those timed here. Atoms count as bonded within 1.22 times the sum of their covalent radii plus 0.1 Å, and hollows of different stacking aren't told apart.", "search": "The learned potential PET-MAD began 18 scans and 40 guesses with the bonds half made, and refined the lowest, which it also tried at 24 other places. Another learned potential climbed from 32 copies of the lowest tops. DFT tried 4 of the lowest paths, and a lower one may exist. Moves between sites and conformers are taken to be faster than the step. One calculator jumped between all these structures, which is the likely cause of any warning on its trajectory's energy.", "known_errors": ["Against 15 barriers of small molecules on Ru, Rh, Ir and NiAl, derived from measurements (three are those of functionals that match molecular beams, one of them RPBE), the mean absolute error was 0.41 eV (46% of the mean size) in rev-vdW-DF2, 0.50 (55%) in r²SCAN+rVV10, 0.35 (39%) in optB88-vdW and 0.16 (18%) in RPBE. On average rev-vdW-DF2 put the 7 from the gas 0.56 eV (77%) too low, the 5 splittings on the surface 0.29 eV (31%) too low and the 3 recombinations 0.28 eV (22%) too high. In rev-vdW-DF2, 29 differences between them of over 0.2 eV (0.87 on average) were 58% off, and 86% had the right sign. So rev-vdW-DF2 missed our pass mark (0.2 eV and 25%, with differences under 50% off and 85% right in sign). RPBE met it. Trends between faces are barely tested. No measured case had a halogen, a precursor or a large ligand, or was on Mo or a silicide.", "In all 26 whole reactions that were checked against tabulated enthalpies (of metal halides, carbonyls and RuO₄), all four methods put the way from the gaseous precursor to the film too far uphill, by a mean 1.6 to 1.9 eV a molecule (47% to 57% of the mean size). Their spread doesn't show this error, and how it's shared among the steps is unknown.", "A random 162 steps were searched again on PET-MAD alone, about three times as hard and from another seed. In rev-vdW-DF2 its top was over 0.1 eV lower (about 14% of a typical barrier) in 24, and that much higher in 11. Only 10 of the lower ones were converged saddles that lead to the products, and those were at most 0.5 eV lower.", "As a test of the program alone, VASP made r²SCAN+rVV10 single points on the same structures for 1099 steps of smaller fragments without spin. Its barriers differed from our DFT code's by a mean 0.004 eV (0.6% of their mean size), and by at most 0.03."], "outcome": "The top is a saddle that was converged on DFT's forces, with a negative curvature along its mode. DFT relaxations from its two sides gave the structures before and after it. Those could stop at 0.05 eV/Å, so either may be a shelf and no true minimum.", "top_above_the_reactants_eV": {"rev-vdW-DF2": 0.87, "r²SCAN+rVV10": 0.8, "optB88-vdW": 0.84, "RPBE": 0.79, "range": "0.08 eV, 10% of their mean size (0.07 eV without RPBE)"}, "reaction_energy_eV": {"rev-vdW-DF2": 1.03, "r²SCAN+rVV10": 0.93, "optB88-vdW": 1.01, "RPBE": 0.9, "range": "0.13 eV, 13% of their mean size (0.10 eV without RPBE)", "signs": "agree"}, "rates": {"about": "By transition-state theory, at kT/h over the highest in free energy of the top and the two sides, with no tunnelling, diffusion or count of equivalent paths. Where two fragments meet, a constant is per site, and is to be multiplied by both coverages. The adsorbate's atoms vibrate harmonically on a rigid slab, with imaginary modes and those under 50 cm⁻¹ raised to that, which understates the entropy of what is loosely bound.", "°C": [200, 300, 400], "forward": {"rev-vdW-DF2_zero_point_change_to_the_top_eV": -0.02, "rev-vdW-DF2_prefactor_over_the_top_at_300_°C_per_s": "5.0e+12", "log10_rate_constant_per_s": {"rev-vdW-DF2": [2.8, 4.8, 6.2], "r²SCAN+rVV10": [3.9, 5.7, 6.8], "optB88-vdW": [3.1, 5.0, 6.4], "RPBE": [4.2, 5.9, 6.9], "range": [1.4, 1.1, 0.7], "range_without_RPBE": [1.1, 0.9, 0.6]}}, "backward": {"rev-vdW-DF2_zero_point_change_to_the_top_eV": 0.0, "rev-vdW-DF2_prefactor_over_the_top_at_300_°C_per_s": "1.3e+12", "log10_rate_constant_per_s": {"rev-vdW-DF2": [13.0, 13.1, 13.1], "r²SCAN+rVV10": [13.0, 13.1, 13.0], "optB88-vdW": [13.0, 13.1, 13.1], "RPBE": [13.0, 13.0, 12.9], "range": [0.0, 0.1, 0.2], "range_without_RPBE": [0.0, 0.0, 0.1]}}}, "in_rev-vdW-DF2": {"apart": {"Ti(NH3)Br2*": "Ti to 1 N and 4 Ti; Br to 1 Ti (×2)", "Ti(NH3)Br*": "Ti to 1 N and 4 Ti; Br to 1 Ti", "Br*": "Br to 1 Ti"}, "along_the_path": {"before": {"eV_against_the_top_on_the_structures_mesh": -0.61, "parting_Ti1–Br2_Å": 2.52, "bonded": "Ti to 1 N and 4 Ti; Br to 1 Ti (×2)"}, "top": {"eV_against_the_top_on_the_structures_mesh": 0.0, "parting_Ti1–Br2_Å": 3.47, "bonded": "Ti to 2 N and 2 Ti; Br to 1 Ti (×2)"}, "after": {"eV_against_the_top_on_the_structures_mesh": -0.16, "parting_Ti1–Br2_Å": 4.6, "bonded": "Ti to 1 N and 4 Ti; Br to 1 Ti (×2)"}}, "at_the_top": {"bonds_to_the_slab_Å": {"Ti1–N(s)": [2.02, 2.42], "Ti1–Ti(s)": [2.52, 2.61], "Br2–Ti(s)": [2.69], "Br3–Ti(s)": [2.99]}, "own_bonds_Å": {"Ti1–Br3": 2.54, "Ti1–N4": 2.25, "N4–H5": 1.03, "N4–H6": 1.02, "N4–H7": 1.02}, "bader_charge_e": -0.07, "bader_charges_e": {"Ti1": 1.28, "Br2": -0.7, "Br3": -0.68, "N4": -1.13, "H5": 0.4, "H6": 0.37, "H7": 0.38}, "work_function_eV": {"clean": 3.17, "with_it": 3.7}, "d_band_centre_of_the_bonded_atoms_when_clean_eV": 0.79, "moment_of_the_cell_μB": 0.5, "largest_move_of_a_slab_atom_Å": 0.19, "wavenumbers_cm-1": "36i 33 43 47 56 81 121 153 175 183 193 250 370 505 558 1160 1581 1599 3203 3387 3444", "structure_Å": "Ti1 0.00 0.00 1.74; Br2 -2.90 -1.68 2.66; Br3 0.44 2.25 2.84; N4 0.35 -1.61 3.27; H5 -0.57 -2.06 3.41; H6 1.01 -2.33 2.97; H7 0.67 -1.26 4.18; Ti(s) -1.54 0.53 -0.19; Ti(s) 1.24 -1.29 -0.16; N(s) -0.89 -1.52 0.08; N(s) 0.67 0.82 0.02; Ti(s) -3.03 -2.02 0.01; Ti(s) 0.28 2.97 -0.05"}}, "notes": ["In rev-vdW-DF2, r²SCAN+rVV10, optB88-vdW, RPBE the top lies below the reactants or the products, so the barrier is only the rise to the higher of those."], "notes_on_the_results": {"doubts": ["The minimum just after the top lies 0.34 eV below the products apart, so the way back from there is that much higher."]}, "run_times": ["a search for a fragment's poses with the learned potential PET-MAD (103 atoms): 361 s on 16 vCPUs (AMD EPYC).", "a search for a step's saddles with the learned potential PET-MAD (103 atoms): 483 s on 16 vCPUs (AMD EPYC).", "rev-vdW-DF2 search for a saddle and its ends in our DFT code, with the learned potential PET-MAD choosing the steps, 2 runs (103 atoms): 1,214 to 3,648 s each on 16 vCPUs (AMD EPYC, Intel Xeon).", "rev-vdW-DF2 relaxation of a slab in our DFT code (96 atoms): 72 s on 16 vCPUs (Intel Xeon).", "rev-vdW-DF2 single point on a slab in our DFT code, with a search for lower electronic states, 2 runs (96 atoms): 53 to 339 s each on 16 vCPUs (AMD EPYC, Intel Xeon).", "r²SCAN+rVV10 single point on a slab in our DFT code, with a search for lower electronic states (96 atoms): 141 s on 16 vCPUs (AMD EPYC).", "optB88-vdW single point on a slab in our DFT code, with a search for lower electronic states (96 atoms): 53 s on 16 vCPUs (AMD EPYC).", "RPBE single point on a slab in our DFT code, with a search for lower electronic states (96 atoms): 125 s on 16 vCPUs (Intel Xeon).", "searches for saddles and their ends with a learned potential, and not DFT (103 atoms): 29 s on one shared H100.", "rev-vdW-DF2 single point on a slab in our DFT code, with a search for lower electronic states (103 atoms): 381 s on 32 vCPUs (Intel Xeon).", "r²SCAN+rVV10 single point on a slab in our DFT code, with a search for lower electronic states (103 atoms): 271 s on 32 vCPUs (AMD EPYC).", "optB88-vdW single point on a slab in our DFT code, with a search for lower electronic states (103 atoms): 561 s on 32 vCPUs (Intel Xeon).", "RPBE single point on a slab in our DFT code, with a search for lower electronic states (103 atoms): 666 s on 32 vCPUs (Intel Xeon).", "rev-vdW-DF2 force constants of an adsorbate by finite differences in our DFT code, 2 runs (103 atoms): 631 to 1,600 s each on 16 vCPUs (AMD EPYC, Intel Xeon)."]}